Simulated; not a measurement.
{"formula": "Pd3Au2Bi", "space_group": "P-3m1", "property": "optical response and colour of a metal", "method": {"name": "r²SCAN", "program": "dft", "known_error": "In our tests on 21 metals, its reflectance near 633 nm missed the measured one by 4 percentage points in the median, but by 19 to 28 in copper, TiN and AuAl₂, and in an earlier test by 38 in VN."}, "notes": ["The spectrum is that of independent particles, without local fields or spin–orbit coupling. The free electrons' damping isn't calculated, but taken as 0.1 eV. The transitions between bands are smeared by 0.1 eV, and their lifetimes, which would smooth peaks and dips, are left out.", "A reflectance is a flat surface's at normal incidence, and the colour is that of its mirror reflection in daylight. They and ε are means over polarisations. The film is free-standing and has that mean ε, and the sunlight is AM1.5G. The sphere is far smaller than the wavelength, and a value for a range is a mean over photon energy.", "r²SCAN puts the filled d bands of Au too high, so any transitions from them begin too low, in a true metal by some tenths of an eV.", "The lowest plasmon is taken as the first energy at which ε₁ rises through zero with an ε₂ under 2, or under 5 if that zero is sharp."], "structure": {"cell": {"a": 4.638, "c": 5.636}, "sites": [["Pd", "1a", 0, 0, 0], ["Pd", "2d", "1/3", "2/3", 0.3431], ["Au", "2d", "1/3", "2/3", 0.8541], ["Bi", "1b", 0, 0, 0.5]], "relaxed_in": "r²SCAN", "starting_structure": "a calculated one from the Alexandria database"}, "values": {"unscreened_plasma_energy_of_free_electrons_eV": 5.33, "least_unscreened_plasma_energy_over_polarisations_eV": 4.83, "polarisation_of_plasmon_and_onset": "across c", "lowest_plasmon_eV": null, "interband_onset_eV": null, "reflectance_percent": {"450 nm": 54, "550 nm": 56, "633 nm": 53, "650 nm": 53}, "permittivity_at_633_nm": {"ε1": -0.58, "ε2": 18}, "interband_ε2": {"0.5 eV": 63, "0.75 eV": 43, "1 eV": 29, "1.25 eV": 21, "1.5 eV": 18, "2 eV": 18, "3 eV": 12, "5 eV": 6.3}, "plasmonic_quality_−ε1/ε2_at_633_nm": 0.03, "colour_CIELAB": {"L*": 79, "a*": -3, "b*": 1, "C*": 3}, "sunlight_absorbed_by_an_opaque_piece_percent": 38, "daylight_through_a_10_nm_film_percent": 23, "width_of_hyperbolic_range_eV": 0.0, "absorption_of_a_small_sphere_in_water_um2_per_um3": {"400 to 700 nm": 17, "700 to 1350 nm": 6.2}, "mean_interband_ε2_from_800_to_2500_nm": 32}, "ground_state": {"method": "r²SCAN", "program": "dft", "energy_above_hull_meV_per_atom": 20, "magnetic_order": "none"}, "notes_on_the_results": {"notes": ["The free electrons' plasma energy is 5.33 eV (5.6 across c and 4.8 along c). The plasmon is given for light polarised across c, where the crystal conducts best. That polarisation's ε₁ first rises through zero at 9.09 eV, but with an ε₂ of 2.8 that is too damped to count as a plasmon. With such a loss a zero counts only if its width is under a fifth of its energy, and this one's width is more than that energy. That polarisation has no plasmon up to 24 eV.", "For light polarised across c, the ε₂ of the transitions between bands is already over 1 at 0.3 eV, the lowest energy that is looked at, so no onset is given.", "The absorption of a small sphere of it in water has no strong, clear peak between 0.5 and 5 eV, but rises to 74 μm² per μm³ by 5 eV. The sphere's plasmon needs ε₁ near −3.5 and a small ε₂."]}, "run_times": {"this_property": ["r²SCAN single point with independent-particle optics (6 atoms, 800 k-points, 47 empty bands): 56 min on 4 vCPUs (AMD EPYC)."]}}